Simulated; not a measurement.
{"formula": "Hf2GaAl6", "space_group": "C2/m", "property": "Bader charges", "method": {"name": "r²SCAN, with Bader's analysis of the density", "program": "our DFT code", "known_error": "In our tests on over 100 crystals, our DFT code's and VASP's mean charges of an element differed by 0.01 e in the median, and by about 0.3 e at most, in perchlorates, where our DFT code's match a calculation with all the electrons."}, "notes": ["A Bader charge is not an oxidation state: in a salt it's usually smaller, and in an alloy it also counts how the atoms share the space.", "Our own script averages the atoms' charges, and gives any maximum of the density on a bond between two like atoms of a non-metal or metalloid to those atoms.", "Electrons between the atoms, as in an electride, count as an atom's unless the density has a maximum there.", "The values leave out spin–orbit coupling."], "structure": {"cell": {"a": 13.084, "b": 3.991, "c": 6.339, "beta": 110.82}, "sites": [["Hf", "4i", 0.4457, 0, 0.686], ["Ga", "2a", 0, 0, 0], ["Al", "4i", 0.1065, 0, 0.6643], ["Al", "4i", 0.2223, 0, 0.3523], ["Al", "4i", 0.3268, 0, 0.9969]], "relaxed_in": "r²SCAN", "starting_structure": "a calculated one from the Alexandria database"}, "values": {"mean_charges_e": {"Hf": 0.86, "Ga": -0.95, "Al": -0.13}, "mean_basin_volumes_Å3": {"Hf": 16.6, "Ga": 19.4, "Al": 17.0}}, "ground_state": {"method": "r²SCAN", "program": "our DFT code", "energy_above_hull_meV_per_atom": 109, "magnetic_order": "none"}, "run_times": {"this_property": ["Our DFT code, r²SCAN single point with Bader charges (9 atoms, 648 k-points): 15 s on 16 vCPUs (Intel Xeon)."]}}